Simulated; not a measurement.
{"formula": "W2Cr3B4", "space_group": "P2_1/c", "property": "magnetic ground state among collinear orders", "method": {"name": "r²SCAN", "program": "dft", "known_error": "On metals of V to Ni other than oxides and halides in our tests, it told rightly whether a magnet has a net moment or is an antiferromagnet in 82 of 96, made strong magnets' net moments 14% too large on average, and gave moments to 13 of 22 that have no magnetic order. Its competing phases and elements may have used any of our builds. Put on one zero, their energies agreed within 0.13 meV per atom in nine of ten, but about one magnetic run in fifty ended in another state."}, "notes": ["The moments are spins alone, and a site's is that within a sphere whose radius is about 0.4 of its atom's shortest bond.", "A label such as Cr1 counts that element's sites, in the structure's order.", "The values with spin–orbit coupling rest on a further run, with no atom moved and the spins started along c. All the others leave it out.", "r²SCAN puts the magnetic metals Cr, Fe and Co too low in energy beside many of their compounds, so one that has been made can seem unstable, most of all where that element is among its competing phases.", "Plain r²SCAN's moments in the antiferromagnetic metals that we tested were about right where the measured ones are large, but 1 to 2 μB too high where those are about 2 μB or less. Plain r²SCAN also gives moments, small or large, to many metals that have no magnetic order."], "caution": "Some of these results are doubtful; see the notes after them.", "values": {"magnetic_order": "antiferromagnetic", "kind_of_order_is_decided_in_this_method": true, "net_moment_μB_per_formula_unit": 0.0, "site_moments_μB": {"Cr1": [0.7, -0.7], "Cr2": [0.22, -0.22]}, "with_spin_orbit": {"sizes_of_spin_moments_μB": {"Cr": {"from": 0.21, "to": 0.72}}}, "without_it_on_the_same_k_points": {"sizes_of_spin_moments_μB": {"Cr": {"from": 0.21, "to": 0.72}}}, "list_of_orders": [{"order": "spins opposed in none of the Cr1–Cr2 pairs at 2.47 Å, none at 2.51 Å, half of the Cr2–Cr2 pairs at 3.90 Å and none of the Cr1–Cr1 pairs at 3.98 Å", "energy_meV_per_magnetic_atom": -2.3}, {"order": "the ground state's order (spins opposed in none of the Cr1–Cr2 pairs at 2.47 Å, all at 2.51 Å, half of the Cr2–Cr2 pairs at 3.90 Å and all of the Cr1–Cr1 pairs at 3.98 Å)", "energy_meV_per_magnetic_atom": -0.7}, {"order": "spins opposed in all of the Cr1–Cr1 pairs at 3.98 Å (0.8 μB on only 1/3 of the Cr)", "energy_meV_per_magnetic_atom": -0.5}, {"order": "parallel spins (0.5 μB on Cr)", "energy_meV_per_magnetic_atom": 0}]}, "structure": {"cell": {"a": 5.651, "b": 5.68, "c": 5.581, "beta": 107.18}, "sites": [["W", "4e", 0.3044, 0.1706, 0.4168], ["Cr", "2a", 0, 0, 0], ["Cr", "4e", 0.2533, 0.6787, 0.2482], ["B", "4e", 0.0026, 0.1158, 0.6173], ["B", "4e", 0.424, 0.5345, 0.6192]], "relaxed_in": "r²SCAN", "starting_structure": "a guess, made by putting other elements into another crystal's structure, and relaxing or resizing it with learned potentials"}, "ground_state": {"method": "r²SCAN", "program": "dft", "energy_above_hull_meV_per_atom": 7}, "notes_on_the_results": {"notes": ["By their coarse meshes of k-points, the list's energies can be several meV off.", "Spins are opposed in all of the Cr1–Cr1 pairs at 3.98 Å and in none at 5.58 Å. The spins form alternating (1 0 −2) layers, 2.7 Å apart. DFT often gives a metal weak moments that the real one lacks, so this one's may not be real.", "This is the lowest state found from 24 collinear starts. The list's distances and energies, per magnetic atom, are from rougher runs with fewer k-points, on the structure relaxed from parallel spins. With the two compared states relaxed and with the full k-points, this state lies 4.4 meV per magnetic atom below parallel spins. The order that is lowest in the list has no final run to set against this one, so the pattern of the opposed spins is in doubt. The list leaves out the state without moments, which lies at +4.7. The atoms that count as magnetic here are 1/3 of the Cr."]}}